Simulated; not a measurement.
{"series": "CoCl2* + H* → CoCl* + HCl* on CoSi₂(111)", "what_changes": "the layer that covers the face", "about": "These values are gathered from the members' own records, and the series may have further members that aren't given here. A pair of members is compared in the methods that have both. The methods disagree on it if two put it in opposite orders, each by more than any stated margin, and it's otherwise too close to tell if one is within that margin. Signs are counted likewise. A percentage is null where the mean size is within the margin. Agreement between methods doesn't show that they're right.", "quantities": [{"quantity": "the top above the reactants, in eV", "methods_and_checks": ["Plane-wave PAW DFT. rev-vdW-DF2 made the structures and vibrations, from starts that learned potentials proposed, and r²SCAN+rVV10, optB88-vdW and RPBE are single points on those structures. optB88-vdW is close kin to rev-vdW-DF2, so their agreement shows little. RPBE has no dispersion, so it binds large fragments too weakly, to the slab and to each other. A star marks what is adsorbed. Energies are electronic, with no zero-point energy unless they say so. PET-MAD ran with D3 dispersion. A covered cell keeps its whole layer, and no barrier to getting through that is counted. Against 15 barriers of small molecules on Ru, Rh, Ir and NiAl, derived from measurements (three are those of functionals that match molecular beams, one of them RPBE), the mean absolute error was 0.41 eV (46% of the mean size) in rev-vdW-DF2, 0.50 (55%) in r²SCAN+rVV10, 0.35 (39%) in optB88-vdW and 0.16 (18%) in RPBE. On average rev-vdW-DF2 put the 7 from the gas 0.56 eV (77%) too low, the 5 splittings on the surface 0.29 eV (31%) too low and the 3 recombinations 0.28 eV (22%) too high. In rev-vdW-DF2, 29 differences between them of over 0.2 eV (0.87 on average) were 58% off, and 86% had the right sign. So rev-vdW-DF2 missed our pass mark (0.2 eV and 25%, with differences under 50% off and 85% right in sign). RPBE met it. Trends between faces are barely tested. No measured case had a halogen, a precursor or a large ligand, or was on Mo or a silicide. That check is of clean faces. Among spectators only two values were checked, water's binding among O on Ru and CO's barrier to burning among O on Rh (with 0.44 of a layer, against the measured 0.5), and the mean absolute error was 0.18 eV (20% of the mean size) in rev-vdW-DF2, 0.33 (37%) in r²SCAN+rVV10, 0.18 (21%) in optB88-vdW and 0.27 (30%) in RPBE. These are too few for a pass."], "members": [{"member": "none", "rev-vdW-DF2": 1.07, "r²SCAN+rVV10": 1.08, "optB88-vdW": 1.04, "RPBE": 0.91}, {"member": "H*, 12 in the cell, or 10.8 a nm²", "note": "Its own record lists doubts. ", "rev-vdW-DF2": 1.45, "r²SCAN+rVV10": 1.45, "optB88-vdW": 1.46, "RPBE": 1.27}], "agreement": {"margin": 0.05, "all methods but RPBE": {"on_each_member's_sign": {"agree": 2, "disagree": 0}, "on_each_pair's_order": {"agree": 1, "disagree": 0}}, "all methods": {"on_each_member's_sign": {"agree": 2, "disagree": 0}, "on_each_pair's_order": {"agree": 1, "disagree": 0}}, "r²SCAN+rVV10 against rev-vdW-DF2": {"on_each_member's_sign": {"agree": 2, "disagree": 0}, "on_each_pair's_order": {"agree": 1, "disagree": 0}, "mean_difference": 0.005, "mean_absolute_difference_as_percent_of_the_mean_size": 0.4, "mean_absolute_difference_in_changes_between_members_as_percent_of_their_mean_size": 2.6}, "optB88-vdW against rev-vdW-DF2": {"on_each_member's_sign": {"agree": 2, "disagree": 0}, "on_each_pair's_order": {"agree": 1, "disagree": 0}, "mean_difference": -0.01, "mean_absolute_difference_as_percent_of_the_mean_size": 1.6, "mean_absolute_difference_in_changes_between_members_as_percent_of_their_mean_size": 10.5}, "RPBE against rev-vdW-DF2": {"on_each_member's_sign": {"agree": 2, "disagree": 0}, "on_each_pair's_order": {"agree": 1, "disagree": 0}, "mean_difference": -0.17, "mean_absolute_difference_as_percent_of_the_mean_size": 13.5, "mean_absolute_difference_in_changes_between_members_as_percent_of_their_mean_size": 5.3}}}]}